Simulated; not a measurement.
{"formula": "In10RhS10", "space_group": "Pbam", "property": "electric field gradients and quadrupole couplings", "method": {"name": "r²SCAN+rVV10", "program": "dft", "known_error": "In our tests on 74 crystals, none a known magnet or with a U, 83 quadrupole couplings lay typically 10% from the measured ones, but small ones can be far off, and in four salts with nearly degenerate d orbitals Fe's Mössbauer splittings were mostly 1.6 to 3 times too large."}, "notes": ["The gradients are for atoms at rest. Vzz is the tensor's principal value of largest size. A coupling is the size of eQVzz/h, for the isotope's tabulated quadrupole moment Q (Stone, IAEA, INDC(NDS)-0833, 2021). A site's number counts its element's sites in the structure's order.", "Spin–orbit coupling is left out, which can move the gradients at and beside In. In our tests it moved some heavy elements' by next to nothing, and Bi's in Bi₂Se₃ by over half.", "The gradients are those of the magnetic state, whose order, uneven filling of the orbitals or slight distortion can give a site a gradient or an asymmetry that the structure's symmetry forbids. Where it makes a site's atoms differ, the largest is given. An NQR line leaves out the hyperfine field of that order, which would split it.", "The remaining notes are on the crystal's structure and ground state.", "r²SCAN+rVV10 can give a metal moments that are too large, or that the real one lacks, and can choose the wrong order."], "caution": "Some of these results are doubtful; see the notes after them.", "values": {"sites": {"In1": {"Vzz_1e21_V_per_m2": -3.56, "asymmetry": 0.93, "Vzz_axis": "at 42° to its shortest bond (to S)", "isotope": "115In", "quadrupole_coupling_size_MHz": 66.5, "highest_NQR_line_MHz": 10.3}, "In2": {"Vzz_1e21_V_per_m2": -17.6, "asymmetry": 0.06, "Vzz_axis": "towards a neighbouring Rh", "isotope": "115In", "quadrupole_coupling_size_MHz": 328, "highest_NQR_line_MHz": 54.7}, "In3": {"Vzz_1e21_V_per_m2": -7.57, "asymmetry": 0.65, "Vzz_axis": "towards a neighbouring S", "isotope": "115In", "quadrupole_coupling_size_MHz": 141, "highest_NQR_line_MHz": 22.7}, "In4": {"Vzz_1e21_V_per_m2": -20.3, "asymmetry": 0.19, "Vzz_axis": "towards a neighbouring Rh", "isotope": "115In", "quadrupole_coupling_size_MHz": 378, "highest_NQR_line_MHz": 62.8}, "Rh": {"Vzz_1e21_V_per_m2": -4.07, "asymmetry": 0.41}, "S1": {"Vzz_1e21_V_per_m2": -12.5, "asymmetry": 0.01, "isotope": "33S", "quadrupole_coupling_size_MHz": 21.0, "highest_NQR_line_MHz": 10.5}, "S2": {"Vzz_1e21_V_per_m2": -3.96, "asymmetry": 0.25, "isotope": "33S", "quadrupole_coupling_size_MHz": 6.64, "highest_NQR_line_MHz": 3.35}, "S3": {"Vzz_1e21_V_per_m2": 6.71, "asymmetry": 0.5, "isotope": "33S", "quadrupole_coupling_size_MHz": 11.3, "highest_NQR_line_MHz": 5.86}, "S4": {"Vzz_1e21_V_per_m2": -3.96, "asymmetry": 0.51, "isotope": "33S", "quadrupole_coupling_size_MHz": 6.64, "highest_NQR_line_MHz": 3.46}}}, "structure": {"cell": {"a": 11.362, "b": 11.862, "c": 7.585}, "sites": [["In", "4e", 0, 0, 0.2227], ["In", "4g", 0.1464, 0.3368, 0], ["In", "4h", 0.137, 0.277, 0.5], ["In", "8i", 0.1255, 0.5827, 0.2495], ["Rh", "2c", 0, 0.5, 0], ["S", "4g", 0.1169, 0.882, 0], ["S", "4h", 0.0802, 0.7234, 0.5], ["S", "4h", 0.2286, 0.4603, 0.5], ["S", "8i", 0.1625, 0.1681, 0.2259]], "relaxed_in": "r²SCAN+rVV10", "starting_structure": "a calculated one from the Open Quantum Materials Database"}, "ground_state": {"method": "r²SCAN+rVV10", "program": "dft", "energy_above_hull_meV_per_atom": 66, "magnetic_order": "ferromagnetic", "kind_of_order_is_decided_in_this_method": false}, "notes_on_the_results": {"notes": ["By Löwdin's projections, In2's p orbital along the axis of Vzz holds 0.62 electrons, and the two across it 0.44 each on average; In3's p orbital along the axis of Vzz holds 0.55 electrons, and the two across it 0.50 each on average; In4's p orbital along the axis of Vzz holds 0.66 electrons, and the two across it 0.45 each on average. These counts move charge from anions to cations, so they compare only between sites with like neighbours, and to about 0.03 electron. In our tests such counts followed large changes of a gradient, but not always those of about 10%.", "At Rh, S1, S2, S3 and S4, a coarser mesh of k-points may change the gradient by up to a quarter, or by 0.04 × 10²¹ V/m² where it is small.", "Where the asymmetry is near 1, Vzz's sign and axis say little.", "The remaining notes are on the crystal's structure and ground state.", "The magnetic order is undecided, since a rougher run with opposed spins, which are slight within the atomic spheres, ended near or below parallel spins and wasn't followed up."]}, "run_times": {"this_property": ["r²SCAN+rVV10 single point with electric field gradients, 2 runs (42 atoms, spin-polarised): 2.6 min (54 k-points) and 4.3 min (120 k-points) on 16 vCPUs (Intel Xeon).", "r²SCAN+rVV10 single point (42 atoms, 90 k-points, spin-polarised): 1.8 min on 16 vCPUs (AMD EPYC).", "Together these used 2.3 vCPU-hours."]}}